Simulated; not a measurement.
{"formula": "K2Pb3(CO3)3F2", "space_group": "P6_3/mmc", "property": "spin–orbit splittings at the band edges", "method": {"name": "r²SCAN with spin–orbit coupling", "program": "dft", "known_error": "In our tests on 11 semiconductors with no atom heavier than tellurium, r²SCAN's split-off energies were typically 5% under the measured ones (in Carrier and Wei, arXiv:cond-mat/0403409), while its gaps are usually too narrow, and its spin splittings have had only one test against measurement (Sakano et al., arXiv:1205.3005)."}, "notes": ["The bands, and so the gap, were made self-consistent with spin–orbit coupling, with no atom moved.", "The crystal has an inversion, which with time reversal keeps every level twofold, so no band's spins are split.", "Coordinates of k are in the reciprocal axes of the conventional cell.", "The remaining notes are on the crystal's structure and ground state.", "The gap in r²SCAN+rVV10 is typically 20 to 30% too narrow, by our tests.", "With spin–orbit coupling a gap in r²SCAN+rVV10 is usually too narrow, so it needn't be nearer the real one than the gap without."], "caution": "The crystal's structure or ground state is in some doubt; see the notes after the results.", "structure": {"cell": {"a": 5.272, "c": 23.001}, "sites": [["K", "4f", "1/3", "2/3", 0.6533], ["Pb", "2c", "1/3", "2/3", 0.25], ["Pb", "4f", "1/3", "2/3", 0.0463], ["C", "2b", 0, 0, 0.25], ["C", "4e", 0, 0, 0.0649], ["O", "6h", 0.8589, 0.7178, 0.25], ["O", "12k", 0.1411, 0.2822, 0.5646], ["F", "4f", "1/3", "2/3", 0.1451]], "relaxed_in": "r²SCAN+rVV10", "starting_structure": "a measured one from the Crystallography Open Database"}, "values": {"r²SCAN_gap_without_the_coupling_eV": 3.92, "r²SCAN_gap_with_the_coupling_eV": 3.57, "valence_top_at": "near k = (0.33, 0.31, 0)", "conduction_bottom_at": "Γ", "valence_spin_splitting_meV": 0, "valence_spin_splitting_coefficient_α_eV_Å": 0, "conduction_spin_splitting_meV": 0, "conduction_spin_splitting_coefficient_α_eV_Å": 0}, "measured": ["Measured: optical gap 4.32 eV (powder, UV-vis diffuse reflectance)."], "ground_state": {"method": "r²SCAN+rVV10", "program": "dft", "energy_above_hull_meV_per_atom": 2, "magnetic_order": "none"}, "notes_on_the_results": {"notes": ["Without the coupling, neither edge is a threefold level that lies clear of the other bands, so no split-off energy is given.", "The remaining notes are on the crystal's structure and ground state.", "The ground state's band edges weren't searched for again with spin–orbit coupling, so its gap with that may be too wide."]}, "run_times": {"this_property": ["r²SCAN single point (38 atoms, 25 k-points): 14 s on 4 vCPUs (AMD EPYC).", "r²SCAN single point (38 atoms, 98 k-points): 18 s on 16 vCPUs (AMD EPYC).", "r²SCAN single point with band energies, 3 runs (38 atoms, 25 k-points): from 10 s (bands at 21 k-points) to 11 s (bands at 20 k-points) on 16 vCPUs (AMD EPYC), summing to 32 s.", "r²SCAN+SOC single point with band energies (38 atoms, 25 k-points, with a search for the band edges over many further k-points): 20 s on 16 vCPUs (AMD EPYC).", "Together these used 20 vCPU-minutes."]}}